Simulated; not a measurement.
{"material": "Y₀.₅Bi₀.₅Al₀.₂₅In₀.₇₅O₃/KNbO₃ on KNbO₃(001)", "family": "junctions of perovskite oxides", "design": {"substrate": "KNbO3", "face": "001", "first": "Y0.5Bi0.5Al0.25In0.75O3", "second": "KNbO3"}, "junction": "Y₀.₅Bi₀.₅Al₀.₂₅In₀.₇₅O₃/KNbO₃ on KNbO₃(001)", "structure": "perovskite", "substrate": "KNbO₃", "face": "(001)", "method": {"program": "dft", "version": "0.2.0 for most permittivities and relaxations of superlattices", "settings": "PAW at 520 eV. Each layer is relaxed in r²SCAN as a strained bulk crystal. Its band edges are those of a dielectric-dependent hybrid, which is PBE0 with its share of exact exchange set once to the inverse of the layer's electronic permittivity in r²SCAN. r²SCAN adds the shifts from a finer k-mesh and from spin–orbit coupling. The potentials at the atoms of an r²SCAN superlattice line up the two layers, whose middles are held while the interfaces relax, and the barriers are the mean of its two interfaces'."}, "check_against_measurements": {"summary": "The barrier for holes was compared with five measured junctions (Schafranek et al., 2011; Treske et al., 2015; Baniecki et al., 2017; Kim et al., 2019; Hoffmann et al., 2026), which are too few for a verdict. Two of the five are photoemission values that their authors think 0.3 and 0.4 eV too small, and two more junctions were left out since laboratories disagree. Its mean error was 0.58 eV in a value, more than the measured values' mean size of 0.34 eV, and 0.43 eV in a change between two junctions, which beats predicting no change (0.73 eV) only through one of the five. Two barriers calculated as 1.1 eV were measured as 0.16 and 0.30 eV, and one calculated as −0.54 eV as 0.15 eV. HSE06, which hadn't been chosen beforehand, did better on the same five, with 0.37 eV in a value and 0.16 eV in a change. The barrier for electrons did worse than predicting no change, with a mean error of 1.2 eV on six junctions, whose values were derived from valence offsets and gaps, or from tunnelling fits that their authors call underestimates (Kim et al., 2017 and 2019; Cho et al., 2021). Alloys and the gaps are unchecked.", "properties": {"barrier for holes": {"bar": "missed, with too few cases, an error in a change of 0.43 eV, against a bar of 0.35 and 0.73 for predicting no change, and an error in a value of 0.58 eV, against a bar of 0.17", "least_change_taken_as_resolved": "0.75 eV"}}, "failed": {"barrier for electrons": "an error in a change of 0.83 eV, against a bar of 0.13 and 0.27 for predicting no change"}}, "warnings": "An alloy is one small ordered cell, the interfaces are undoped, and the atoms don't vibrate. Whether a layer could be grown, or would relax its strain, separate or take another structure, is untested. Each bulk layer keeps a centre of inversion, so a ferroelectric is calculated unpolarised. The superlattice's free planes can polarise. In five junctions with a titanate, barring their moves in the plane changed the r²SCAN line-up by up to 0.05 eV. Relaxed in the DFT code's r²SCAN, eleven alloys' lattice constants lay from 0.1% below to 0.8% above the interpolated ones, so an alloy's strains can be out by that much. Two B cations in equal amounts are in rock-salt order, whose gap may be far from a random alloy's. The layers share an AO plane at one interface and a BO₂ plane at the other, and the barriers are the mean of the two. Those planes leave no charge even where the cations' valences differ, so any electron gas is left out.", "definitions": "The barrier for electrons is the second layer's conduction edge less the first's, and that for holes is the first's valence edge less the second's. Of the four methods, the last is the result, and the only one that the check against measurements speaks of. The substrate only sets the lattice in the plane. Strain is positive under tension, against a lattice that in an alloy is interpolated linearly between calculated ones.", "barriers_from_the_first_layer_into_the_second_eV": {"r²SCAN": {"electrons": -2.282, "holes": 0.714}, "HSE06": {"electrons": -2.258, "holes": 0.879}, "dielectric-dependent hybrid": {"electrons": -2.306, "holes": 0.686}, "that hybrid with spin–orbit coupling": {"electrons": -1.84, "holes": 0.672}}, "calculated_alignment": "staggered (type II)", "layers": [{"material": "Y₀.₅Bi₀.₅Al₀.₂₅In₀.₇₅O₃", "is_an_ordered_model_of_an_alloy": true, "strains_along_the_cell_vectors_in_the_plane_percent": [0.5, 0.5], "principal_strains_in_the_plane_percent": [0.5, 0.5], "strain_along_the_growth_percent": 0.12, "mean_bonds_A": {"In–O": 2.168, "Al–O": 1.965}, "mean_B_O_B_angles_degrees": {"in the plane": 141.9, "across the plane": 139.5}, "electronic_permittivity_r2scan": 4.95, "share_of_exact_exchange": 0.202, "orbitals_of_the_edges_r2scan": {"valence": {"O 2p": 0.818, "Y 4d": 0.014, "Bi 6s": 0.145, "Bi 6p": 0.008}, "conduction": {"O 2s": 0.166, "O 2p": 0.218, "In 5s": 0.1, "In 5p": 0.038, "Al 3p": 0.028, "Y 4s": 0.006, "Y 5s": 0.028, "Y 4d": 0.019, "Bi 6p": 0.392}}, "gap_eV": {"r²SCAN": 3.515, "HSE06": 4.207, "dielectric-dependent hybrid": 4.555, "that hybrid with spin–orbit coupling": 4.057}, "structure_before_relaxing_A": {"symbols": ["O", "O", "O", "O", "O", "O", "O", "O", "O", "O", "O", "O", "In", "In", "In", "Al", "Y", "Bi", "Y", "Bi"], "cell": [[5.652, 0.0, 0.0], [0.0, 5.652, 0.0], [0.0, 0.0, 7.930334]], "positions": [[1.2717, 1.5543, -0.198247], [4.0977, 1.2717, 0.198247], [1.5543, 4.3803, -0.198247], [4.3803, 4.0977, 0.198247], [0.282616, 0.0, 1.982584], [2.543384, 2.826, 1.982584], [1.2717, 1.5543, 4.163414], [4.0977, 1.2717, 3.76692], [1.5543, 4.3803, 4.163414], [4.3803, 4.0977, 3.76692], [-0.282616, 0.0, 5.947751], [3.108616, 2.826, 5.947751], [0.0, 0.0, 0.0], [2.826, 2.826, 0.0], [0.0, 0.0, 3.965167], [2.826, 2.826, 3.965167], [2.826, 0.0, 1.982584], [0.0, 2.826, 1.982584], [2.826, 0.0, 5.947751], [0.0, 2.826, 5.947751]]}, "structure_after_relaxing_A": {"symbols": ["O", "O", "O", "O", "O", "O", "O", "O", "O", "O", "O", "O", "In", "In", "In", "Al", "Y", "Bi", "Y", "Bi"], "cell": [[5.652, 0.0, 0.0], [0.0, 5.652, 0.0], [0.060117, 0.108606, 7.963187]], "positions": [[1.159109, 1.822666, 7.360285], [3.84134, 1.044247, 0.51213], [1.870778, 4.716359, 7.451057], [4.553009, 3.937939, 0.602902], [0.756726, 0.201884, 2.011543], [2.200932, 3.143852, 2.145464], [1.276778, 1.818727, 4.460198], [3.81005, 1.218881, 3.54106], [1.902068, 4.541725, 4.422127], [4.435339, 3.941879, 3.502989], [4.955392, -0.093279, 5.951644], [3.511185, 2.616754, 5.817723], [0.0, -0.0, 0.0], [2.826, 2.826, -0.0], [0.030059, 0.054303, 3.981593], [2.856059, 2.880303, 3.981593], [2.91336, -0.296245, 2.077284], [-0.073649, 2.634444, 2.07162], [2.798757, 0.404851, 5.885903], [0.133766, 3.126162, 5.891567]]}}, {"material": "KNbO₃", "is_an_ordered_model_of_an_alloy": false, "strains_along_the_cell_vectors_in_the_plane_percent": [0.0, 0.0], "principal_strains_in_the_plane_percent": [0.0, 0.0], "strain_along_the_growth_percent": 0.0, "mean_bonds_A": {"Nb–O": 1.998}, "mean_B_O_B_angles_degrees": {"in the plane": 180.0, "across the plane": 180.0}, "electronic_permittivity_r2scan": 5.73, "share_of_exact_exchange": 0.174, "orbitals_of_the_edges_r2scan": {"valence": {"O 2p": 1.0}, "conduction": {"Nb 4d": 1.0}}, "gap_eV": {"r²SCAN": 1.947, "HSE06": 2.828, "dielectric-dependent hybrid": 2.934, "that hybrid with spin–orbit coupling": 2.889}, "structure_before_relaxing_A": {"symbols": ["O", "O", "O", "O", "O", "O", "O", "O", "O", "O", "O", "O", "Nb", "Nb", "Nb", "Nb", "K", "K", "K", "K"], "cell": [[5.652, 0.0, 0.0], [0.0, 5.652, 0.0], [0.0, 0.0, 7.992]], "positions": [[1.2717, 1.5543, -0.199828], [4.0977, 1.2717, 0.199828], [1.5543, 4.3803, -0.199828], [4.3803, 4.0977, 0.199828], [0.28256, 0.0, 1.998], [2.54344, 2.826, 1.998], [1.2717, 1.5543, 4.195828], [4.0977, 1.2717, 3.796172], [1.5543, 4.3803, 4.195828], [4.3803, 4.0977, 3.796172], [-0.28256, 0.0, 5.994], [3.10856, 2.826, 5.994], [0.0, 0.0, 0.0], [2.826, 2.826, 0.0], [0.0, 0.0, 3.996], [2.826, 2.826, 3.996], [2.826, 0.0, 1.998], [0.0, 2.826, 1.998], [2.826, 0.0, 5.994], [0.0, 2.826, 5.994]]}, "structure_after_relaxing_A": {"symbols": ["O", "O", "O", "O", "O", "O", "O", "O", "O", "O", "O", "O", "Nb", "Nb", "Nb", "Nb", "K", "K", "K", "K"], "cell": [[5.652, 0.0, 0.0], [0.0, 5.652, 0.0], [0.0, 0.0, 7.992261]], "positions": [[1.413109, 1.412932, 7.992041], [4.239109, 1.413068, 0.00022], [1.412891, 4.238932, 7.992041], [4.238891, 4.239068, 0.00022], [-0.000508, -0.000347, 1.998065], [2.826508, 2.825653, 1.998065], [1.413109, 1.412932, 3.99635], [4.239109, 1.413068, 3.99591], [1.412891, 4.238932, 3.99635], [4.238891, 4.239068, 3.99591], [5.652508, 0.000347, 5.994196], [2.825492, 2.826347, 5.994196], [0.0, -0.0, 0.0], [2.826, 2.826, 0.0], [0.0, -0.0, 3.99613], [2.826, 2.826, 3.99613], [2.825328, -0.000307, 1.998065], [0.000672, 2.825693, 1.998065], [2.826672, 0.000307, 5.994196], [-0.000672, 2.826307, 5.994196]]}}], "superlattice": {"thicknesses_A": {"KNbO₃": 22.0, "Y₀.₅Bi₀.₅Al₀.₂₅In₀.₇₅O₃": 25.9}, "atoms_held": [1, 3, 6, 8, 11, 14, 17, 20, 23, 26, 29, 31, 34, 36, 39, 42, 45, 48, 51, 53, 56, 59, 63, 66, 70, 73, 76, 79, 82, 85, 89, 92, 95, 98, 102, 105, 108, 111, 115, 118], "structure_before_relaxing_A": {"symbols": ["O", "O", "O", "O", "O", "O", "O", "O", "O", "O", "O", "O", "O", "O", "O", "O", "O", "O", "O", "O", "O", "O", "O", "O", "O", "O", "O", "O", "O", "O", "O", "O", "O", "Nb", "Nb", "Nb", "Nb", "Nb", "Nb", "Nb", "Nb", "Nb", "Nb", "Nb", "K", "K", "K", "K", "K", "K", "K", "K", "K", "K", "K", "O", "O", "O", "O", "O", "O", "O", "O", "O", "O", "O", "O", "O", "O", "O", "O", "O", "O", "O", "O", "O", "O", "O", "O", "O", "O", "O", "O", "O", "O", "O", "O", "O", "O", "O", "O", "O", "O", "O", "In", "In", "In", "In", "In", "In", "In", "In", "In", "In", "Al", "Al", "Al", "Y", "Y", "Y", "Bi", "Bi", "Bi", "Y", "Y", "Y", "Y", "Bi", "Bi", "Bi"], "cell": [[5.652, 0.0, 0.0], [0.0, 5.652, 0.0], [0.19538, 0.35297, 47.859076]], "positions": [[1.608489, 1.765902, 47.858856], [1.413109, 1.412932, 7.992041], [1.413109, 1.412932, 15.984302], [4.239109, 1.413068, 7.992481], [4.239109, 1.413068, 15.984742], [1.608271, 4.591902, 47.858856], [1.412891, 4.238932, 7.992041], [1.412891, 4.238932, 15.984302], [4.238891, 4.239068, 7.992481], [4.238891, 4.239068, 15.984742], [5.651492, 5.651653, 1.998065], [5.651492, 5.651653, 9.990326], [5.651492, 5.651653, 17.982587], [2.826508, 2.825653, 1.998065], [2.826508, 2.825653, 9.990326], [2.826508, 2.825653, 17.982587], [1.413109, 1.412932, 3.99635], [1.413109, 1.412932, 11.988611], [1.413109, 1.412932, 19.980872], [4.239109, 1.413068, 3.99591], [4.239109, 1.413068, 11.988171], [4.239109, 1.413068, 19.980432], [1.412891, 4.238932, 3.99635], [1.412891, 4.238932, 11.988611], [1.412891, 4.238932, 19.980872], [4.238891, 4.239068, 3.99591], [4.238891, 4.239068, 11.988171], [4.238891, 4.239068, 19.980432], [5.652508, 5.652347, 5.994196], [5.652508, 5.652347, 13.986457], [2.825492, 2.826347, 5.994196], [2.825492, 2.826347, 13.986457], [2.825492, 2.826347, 21.978718], [-0.0, -0.0, 0.0], [5.652, 5.652, 7.992261], [5.652, 5.652, 15.984522], [2.826, 2.826, 7.992261], [2.826, 2.826, 15.984522], [5.652, 5.652, 3.99613], [5.652, 5.652, 11.988391], [5.652, 5.652, 19.980652], [2.826, 2.826, 3.99613], [2.826, 2.826, 11.988391], [2.826, 2.826, 19.980652], [2.825328, 5.651693, 1.998065], [2.825328, 5.651693, 9.990326], [2.825328, 5.651693, 17.982587], [5.652672, 2.825693, 1.998065], [5.652672, 2.825693, 9.990326], [5.652672, 2.825693, 17.982587], [2.826672, 5.652307, 5.994196], [2.826672, 5.652307, 13.986457], [5.651328, 2.826307, 5.994196], [5.651328, 2.826307, 13.986457], [5.651328, 2.826307, 21.978718], [1.114021, 1.741212, 23.366613], [1.174138, 1.849818, 31.3298], [1.234255, 1.958424, 39.292987], [3.856369, 1.071399, 24.481645], [3.916486, 1.180005, 32.444832], [3.976603, 1.288611, 40.408019], [3.84134, 1.044247, 0.51213], [1.82569, 4.634905, 23.457385], [1.885807, 4.743511, 31.420572], [1.945924, 4.852117, 39.383759], [4.568038, 3.965091, 24.572417], [4.628155, 4.073697, 32.535604], [4.688272, 4.182303, 40.498791], [4.553009, 3.937939, 0.602902], [0.771755, 0.229036, 25.981058], [0.831872, 0.337642, 33.944245], [0.891989, 0.446248, 41.907432], [2.215961, 3.171004, 26.114979], [2.276078, 3.27961, 34.078166], [2.336195, 3.388216, 42.041353], [1.291807, 1.845879, 28.429713], [1.351924, 1.954485, 36.3929], [1.412041, 2.063091, 44.356087], [3.825079, 1.246033, 27.510575], [3.885196, 1.354639, 35.473762], [3.945313, 1.463245, 43.436949], [1.917097, 4.568877, 28.391642], [1.977214, 4.677483, 36.354829], [2.037331, 4.786089, 44.318016], [4.450368, 3.969031, 27.472504], [4.510485, 4.077637, 35.435691], [4.570602, 4.186243, 43.398878], [4.910304, 5.477267, 21.957972], [4.970421, 5.585873, 29.921159], [5.030538, 5.694479, 37.884346], [5.090655, 5.803085, 45.847533], [3.526214, 2.643906, 29.787238], [3.586331, 2.752512, 37.750425], [3.646448, 2.861118, 45.713612], [5.667029, 5.679152, 23.969515], [5.727146, 5.787758, 31.932702], [5.787263, 5.896364, 39.895889], [2.841029, 2.853152, 23.969515], [2.901146, 2.961758, 31.932702], [2.961263, 3.070364, 39.895889], [2.826, 2.826, 0.0], [5.697088, 5.733455, 27.951108], [5.757205, 5.842061, 35.914295], [5.817322, 5.950667, 43.877482], [2.871088, 2.907455, 27.951108], [2.931205, 3.016061, 35.914295], [2.991322, 3.124667, 43.877482], [2.928389, 5.382907, 26.046799], [2.988506, 5.491513, 34.009986], [3.048623, 5.600119, 41.973173], [5.59338, 2.661596, 26.041135], [5.653497, 2.770202, 34.004322], [5.713614, 2.878808, 41.967509], [2.753669, 0.323397, 21.892231], [2.813786, 0.432003, 29.855418], [2.873903, 0.540609, 37.818605], [2.93402, 0.649215, 45.781792], [0.148795, 3.153314, 29.861082], [0.208912, 3.26192, 37.824269], [0.269029, 3.370526, 45.787456]]}, "structure_after_relaxing_A": {"symbols": ["O", "O", "O", "O", "O", "O", "O", "O", "O", "O", "O", "O", "O", "O", "O", "O", "O", "O", "O", "O", "O", "O", "O", "O", "O", "O", "O", "O", "O", "O", "O", "O", "O", "Nb", "Nb", "Nb", "Nb", "Nb", "Nb", "Nb", "Nb", "Nb", "Nb", "Nb", "K", "K", "K", "K", "K", "K", "K", "K", "K", "K", "K", "O", "O", "O", "O", "O", "O", "O", "O", "O", "O", "O", "O", "O", "O", "O", "O", "O", "O", "O", "O", "O", "O", "O", "O", "O", "O", "O", "O", "O", "O", "O", "O", "O", "O", "O", "O", "O", "O", "O", "In", "In", "In", "In", "In", "In", "In", "In", "In", "In", "Al", "Al", "Al", "Y", "Y", "Y", "Bi", "Bi", "Bi", "Y", "Y", "Y", "Y", "Bi", "Bi", "Bi"], "cell": [[5.652, 0.0, 0.0], [0.0, 5.652, 0.0], [0.19538, 0.35297, 47.859076]], "positions": [[1.307277, 1.877525, 47.360004], [1.413109, 1.412932, 7.992041], [1.410461, 1.38119, 15.947317], [4.239109, 1.413068, 7.992481], [4.241273, 1.386781, 16.019846], [1.809779, 4.936819, 47.323581], [1.412891, 4.238932, 7.992041], [1.40115, 4.207769, 15.939461], [4.238891, 4.239068, 7.992481], [4.223686, 4.212031, 16.012115], [5.74024, 5.662521, 1.923459], [5.651492, 5.651653, 9.990326], [5.760438, 5.624996, 17.976183], [2.699905, 2.831136, 2.069822], [2.826508, 2.825653, 9.990326], [2.685251, 2.824649, 17.976889], [1.365948, 1.385456, 4.033607], [1.413109, 1.412932, 11.988611], [1.400814, 1.404461, 20.197656], [4.205414, 1.394388, 3.969018], [4.239109, 1.413068, 11.988171], [4.198591, 1.371406, 19.744098], [1.353601, 4.234559, 4.032156], [1.412891, 4.238932, 11.988611], [1.580411, 4.402052, 20.270736], [4.205608, 4.239626, 3.970046], [4.238891, 4.239068, 11.988171], [4.329893, 4.171536, 19.783045], [5.620047, 5.647223, 5.991849], [5.652508, 5.652347, 13.986457], [2.817451, 2.823429, 6.008229], [2.825492, 2.826347, 13.986457], [3.185302, 2.629907, 21.811652], [-0.095133, 0.004355, 0.011464], [5.652, 5.652, 7.992261], [5.65508, 5.775173, 15.986642], [2.826, 2.826, 7.992261], [2.808607, 2.952419, 15.984963], [5.752165, 5.635505, 4.046148], [5.652, 5.652, 11.988391], [5.588015, 5.816254, 19.980294], [2.926764, 2.811412, 3.957254], [2.826, 2.826, 11.988391], [2.867524, 3.016907, 19.979757], [2.81797, 5.618498, 2.032988], [2.825328, 5.651693, 9.990326], [2.803769, 5.722739, 17.941967], [5.675615, 2.777342, 2.061662], [5.652672, 2.825693, 9.990326], [5.653252, 2.879713, 17.929185], [2.847919, 5.645917, 6.009535], [2.826672, 5.652307, 13.986457], [5.668266, 2.818838, 6.013371], [5.651328, 2.826307, 13.986457], [5.685995, 3.03841, 21.975727], [1.336406, 1.553392, 23.411481], [1.174138, 1.849818, 31.3298], [1.253129, 1.956712, 39.275415], [3.929852, 1.045904, 24.372098], [3.916486, 1.180005, 32.444832], [4.014451, 1.324676, 40.434504], [3.964435, 1.024309, -0.025229], [1.926341, 4.629177, 23.562882], [1.885807, 4.743511, 31.420572], [1.943157, 4.844272, 39.359163], [4.580995, 3.975101, 24.585182], [4.628155, 4.073697, 32.535604], [4.670439, 4.219731, 40.533288], [4.670069, 3.901092, 0.019199], [0.79986, 0.213843, 26.012128], [0.831872, 0.337642, 33.944245], [0.944432, 0.461927, 41.861286], [2.239397, 3.173805, 26.156347], [2.276078, 3.27961, 34.078166], [2.366083, 3.398466, 42.040868], [1.314184, 1.840573, 28.440741], [1.351924, 1.954485, 36.3929], [1.483005, 2.03431, 44.353234], [3.864225, 1.259879, 27.460485], [3.885196, 1.354639, 35.473762], [4.016717, 1.47823, 43.451022], [1.937305, 4.562246, 28.418428], [1.977214, 4.677483, 36.354829], [2.09909, 4.830001, 44.271434], [4.478671, 3.963582, 27.480551], [4.510485, 4.077637, 35.435691], [4.637359, 4.183181, 43.442639], [5.062387, 5.641156, 21.851513], [4.973503, 5.586369, 29.921387], [5.030538, 5.694479, 37.884346], [5.204829, 5.765106, 45.801204], [3.542672, 2.632382, 29.785722], [3.586331, 2.752512, 37.750425], [3.572883, 2.934787, 45.674413], [5.743403, 5.650233, 23.981492], [5.727146, 5.787758, 31.932702], [5.800492, 5.901778, 39.886041], [2.829627, 2.83244, 24.058763], [2.901146, 2.961758, 31.932702], [2.96399, 3.078946, 39.899072], [2.795631, 2.877868, -0.064359], [5.718287, 5.730194, 27.960632], [5.757205, 5.842061, 35.914295], [5.902829, 5.9803, 43.827811], [2.890085, 2.913937, 27.964141], [2.931205, 3.016061, 35.914295], [2.95011, 3.138695, 43.858685], [2.958657, 5.384353, 25.999063], [2.988506, 5.491513, 34.009986], [3.090421, 5.610807, 41.994028], [5.605616, 2.660122, 26.053483], [5.653497, 2.770202, 34.004322], [5.704638, 2.883921, 41.969114], [2.756004, 0.377449, 22.097271], [2.818234, 0.427925, 29.866602], [2.873903, 0.540609, 37.818605], [2.9447, 0.685466, 45.752242], [0.163555, 3.154394, 29.858304], [0.208912, 3.26192, 37.824269], [0.101916, 3.446033, 45.820498]]}}, "run_times": ["r²SCAN relaxation of a strained layer in the DFT code, 4 runs (20 atoms): 16 to 86 s each on 16 vCPUs (AMD EPYC, Intel Xeon).", "r²SCAN bands and permittivity of a strained layer in the DFT code, 2 runs (20 atoms): 78 to 100 s each on 16 vCPUs (AMD EPYC, Intel Xeon).", "r²SCAN, HSE06, dielectric-dependent hybrid and spin–orbit levels of a strained layer in the DFT code, 2 runs (20 atoms): 92 to 194 s each on 16 vCPUs (AMD EPYC, Intel Xeon).", "r²SCAN relaxation of the superlattice (120 atoms): 469 s on 16 vCPUs (Intel Xeon)."]}